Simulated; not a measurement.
{"formula": "La2Ni4AuSb3", "space_group": "P-4m2", "property": "relaxed structure and formation energy", "method": {"name": "r²SCAN", "program": "dft", "known_error": "On compounds other than oxides and halides in our tests, it missed measured formation enthalpies by 0.06 eV per atom and volumes by 1.6% on average. Its competing phases and elements may have used any of our builds. Put on one zero, their energies agreed within 0.13 meV per atom in nine of ten, but about one magnetic run in fifty ended in another state."}, "notes": ["A learned potential took the relaxation's first steps, and DFT finished it. No distortion of lower symmetry was looked for, except any that an order of spins or orbitals brings, so the crystal may be unstable against one.", "The values with spin–orbit coupling rest on a further run, with no atom moved. All the others leave it out.", "The hull is built from a list of measured and predicted phases of these elements, in the same method. Most of those were relaxed by a learned potential and then loosely by DFT, which in a few left the potential's cell as it was.", "In our tests the cohesive energies of 22 transition metals missed by 0.4 eV per atom on average, and a compound carries its elements' errors in proportion.", "The states at the Fermi level are averaged over about 0.1 eV.", "A label such as Ni1 counts that element's sites, in the structure's order.", "The formation energy is relative to double hcp La, ferromagnetic fcc Ni, fcc Au and rhombohedral Sb.", "Our list of phases has no other structure of this formula, so none was compared."], "structure": {"cell": {"a": 4.452, "c": 9.968}, "sites": [["La", "2g", 0, 0.5, 0.2423], ["Ni", "1a", 0, 0, 0], ["Ni", "1b", 0.5, 0.5, 0], ["Ni", "2g", 0, 0.5, 0.622], ["Au", "1c", 0.5, 0.5, 0.5], ["Sb", "1d", 0, 0, 0.5], ["Sb", "2g", 0, 0.5, 0.8724]], "relaxed_in": "r²SCAN", "before_relaxation": {"source": "a calculated one from the Alexandria database", "space_group": "P-4m2", "cell": {"a": 4.463, "c": 10.082}, "sites": [["La", "2g", 0, 0.5, 0.2434], ["Ni", "1a", 0, 0, 0], ["Ni", "1b", 0.5, 0.5, 0], ["Ni", "2g", 0, 0.5, 0.6247], ["Au", "1c", 0.5, 0.5, 0.5], ["Sb", "1d", 0, 0, 0.5], ["Sb", "2g", 0, 0.5, 0.8723]]}}, "values": {"formation_energy_eV_per_atom": -0.703, "energy_above_hull_meV_per_atom": 8, "cohesive_energy_eV_per_atom": 4.46, "band_gap_eV": 0.0, "states_at_fermi_level_per_eV_per_atom": 0.46, "unenhanced_sommerfeld_coefficient_mJ_per_K2_per_mol_of_atoms": 1.07, "density_g_per_cm3": 9.03, "volume_Å3_per_atom": 19.76, "magnetic_order": "none", "formation_energy_with_spin_orbit_eV_per_atom": -0.704, "band_gap_with_spin_orbit_eV": 0.0, "states_at_fermi_level_with_spin_orbit_per_eV_per_atom": 0.46, "dimensions_of_bonding": 3, "is_polar": false, "nearest_neighbours_Å": {"Ni–Sb": 2.5, "Ni–Au": 2.54, "La–Ni": 3.28}, "neighbours": {"La": "8 Ni (4 at 3.28 and 4 at 3.43 Å), 6 Sb (4 at 3.35 and 2 at 3.40 Å) and 2 Au at 3.40 Å [1 more Sb at 3.69 Å]", "Ni1 and Ni2": "4 Sb at 2.56 Å, 4 Ni at 3.15 Å and 4 La at 3.28 Å", "Ni3": "3 Sb (1 at 2.50 and 2 at 2.54 Å), 2 Au at 2.54 Å and 4 La at 3.43 Å", "Au": "4 Ni at 2.54 Å, 4 Sb at 3.15 Å and 4 La at 3.40 Å", "Sb1": "4 Ni at 2.54 Å, 4 Au at 3.15 Å and 4 La at 3.40 Å", "Sb2": "5 Ni (1 at 2.50 and 4 at 2.56 Å) and 4 La at 3.35 Å [1 more La at 3.69 Å]"}, "lowest_mixture_of_other_formulas": [{"formula": "La3Au3Sb4", "space_group": "I-43d", "share_of_atoms": 0.333, "formation_energy_eV_per_atom": -1.086, "structure_is_from": "the Materials Project"}, {"formula": "LaNi2Sb2", "space_group": "P4/nmm", "share_of_atoms": 0.333, "formation_energy_eV_per_atom": -0.742, "structure_is_by_analogy": true}, {"formula": "Ni", "share_of_atoms": 0.267}, {"formula": "LaSb", "space_group": "Fm-3m", "share_of_atoms": 0.067, "formation_energy_eV_per_atom": -1.534, "structure_is_from": "the Materials Project"}], "energy_above_that_mixture_meV_per_atom": 8}, "notes_on_the_results": {"notes": ["No lower state came from starting with parallel or opposed spins."]}, "run_times": {"relaxation_and_ground_state": ["The learned potential PET-OMat, first guess at the structure, which DFT may not use (10 atoms): 11 s on 4 vCPUs (AMD EPYC).", "r²SCAN single point, 11 runs (10 atoms): from 16 s (75 k-points, spin-polarised) to 54 s (192 k-points, spin-polarised, light settings) on 4 vCPUs, summing to 5.7 min.", "r²SCAN single point, 2 runs (20 atoms, spin-polarised, light settings): 21 s (98 k-points) and 36 s (96 k-points) on 16 vCPUs (AMD EPYC).", "r²SCAN relaxation (10 atoms, 196 k-points, 5 steps): 35 s on 4 vCPUs (Intel Xeon).", "r²SCAN single point with band energies (10 atoms, 256 k-points, bands at 115 k-points): 12 s on 16 vCPUs (AMD EPYC).", "r²SCAN single point with density of states (10 atoms, 147 k-points, 1,176-point k-mesh for the density of states): 12 s on 16 vCPUs (AMD EPYC).", "r²SCAN+SOC single point with density of states (10 atoms, 147 k-points, 1,176-point k-mesh for the density of states): 44 s on 16 vCPUs (AMD EPYC).", "Together these used 59 vCPU-minutes."]}}